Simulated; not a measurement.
{"step": "Al(C2H5)Br* → Al(C2H5)* + Br*", "face": "Al₃Ti(110)", "about": "Part of a network of reactions for the thermal atomic layer deposition of Al3Ti on itself. The slab was cut from the crystal at rev-vdW-DF2's lattice (a = 3.833, c = 8.610 Å), and is 8.1 Å thick, with its lowest 57% of atoms held and Al outermost. In rev-vdW-DF2 it had the lowest surface energy of 23 endings of 9 low-index faces that aren't polar, each in its smallest cell, at chemical potentials midway between those of the film's equilibria with its two neighbouring solids. In rev-vdW-DF2's tests of this slab with Cl, CO and an adatom, a finer k-mesh than the energies' moved an energy of adsorption by up to 0.03 eV (1.9%), a wider cell (where the site was the same) by 0.007 eV (0.5%), and more held layers by 0.07 eV (4.5%), where the percentages are of those energies' mean size.", "method": "Plane-wave PAW DFT in our DFT code. rev-vdW-DF2 made the structures and vibrations, from starts that learned potentials proposed, and r²SCAN+rVV10, optB88-vdW and RPBE are single points on those structures. optB88-vdW is close kin to rev-vdW-DF2, so their agreement shows little, and RPBE has no dispersion, so it binds large fragments too weakly. A star marks what is adsorbed. Each fragment is alone in its cell on a clean face, where a film that grows is crowded and rough. Energies are electronic, with no zero-point energy unless they say so. The slab is Al66Ti18, with its lowest 48 atoms held, in a cell of 1.40 nm² by 25 Å, with a dipole correction. Its k-mesh is 2×2 shifted for structures and 3×3 shifted for energies, which are extrapolated from a Gaussian smearing of 0.2 eV. Each energy had a search for lower electronic states. rev-vdW-DF2's also tested for a magnet, and the other methods have spin only where it found one. Wavenumbers are with the slab held still, so by the reduced mass the stretch of a bond to one of its atoms is too low, by up to about half where that atom is much the lighter. Reactants and products are each at their lowest found, and apart, from runs that aren't among those timed here. Atoms count as bonded within 1.22 times the sum of their covalent radii plus 0.1 Å, and hollows of different stacking aren't told apart.", "search": "The learned potential PET-MAD began 18 scans and 40 guesses with the bonds half made, and refined the lowest, which it also tried at 24 other places. Another learned potential climbed from 32 copies of the lowest tops. DFT tried 3 of the lowest paths, and a lower one may exist. Moves between sites and conformers are taken to be faster than the step. One calculator jumped between all these structures, which is the likely cause of any warning on its trajectory's energy.", "known_errors": ["Against 15 barriers of small molecules on Ru, Rh, Ir and NiAl, derived from measurements (three are those of functionals that match molecular beams, one of them RPBE), the mean absolute error was 0.41 eV (46% of the mean size) in rev-vdW-DF2, 0.50 (55%) in r²SCAN+rVV10, 0.35 (39%) in optB88-vdW and 0.16 (18%) in RPBE. On average rev-vdW-DF2 put the 7 from the gas 0.56 eV (77%) too low, the 5 splittings on the surface 0.29 eV (31%) too low and the 3 recombinations 0.28 eV (22%) too high. In rev-vdW-DF2, 29 differences between them of over 0.2 eV (0.87 on average) were 58% off, and 86% had the right sign. So rev-vdW-DF2 missed our pass mark (0.2 eV and 25%, with differences under 50% off and 85% right in sign). RPBE met it. Trends between faces are barely tested. No measured case had a halogen, a precursor or a large ligand, or was on Mo or a silicide.", "In all 26 whole reactions that were checked against tabulated enthalpies (of metal halides, carbonyls and RuO₄), all four methods put the way from the gaseous precursor to the film too far uphill, by a mean 1.6 to 1.9 eV a molecule (47% to 57% of the mean size). Their spread doesn't show this error, and how it's shared among the steps is unknown.", "A random 162 steps were searched again on PET-MAD alone, about three times as hard and from another seed. In rev-vdW-DF2 its top was over 0.1 eV lower (about 14% of a typical barrier) in 24, and that much higher in 11. Only 10 of the lower ones were converged saddles that lead to the products, and those were at most 0.5 eV lower.", "As a test of the program alone, VASP made r²SCAN+rVV10 single points on the same structures for 1099 steps of smaller fragments without spin. Its barriers differed from our DFT code's by a mean 0.004 eV (0.6% of their mean size), and by at most 0.03."], "outcome": "The top is a saddle that was converged on DFT's forces, with a negative curvature along its mode. DFT relaxations from its two sides gave the structures before and after it. Those could stop at 0.05 eV/Å, so either may be a shelf and no true minimum.", "top_above_the_reactants_eV": {"rev-vdW-DF2": 0.14, "r²SCAN+rVV10": 0.17, "optB88-vdW": 0.15, "RPBE": 0.11, "range": "0.06 eV, 42% of their mean size (0.03 eV without RPBE)"}, "reaction_energy_eV": {"rev-vdW-DF2": 0.21, "r²SCAN+rVV10": 0.21, "optB88-vdW": 0.22, "RPBE": 0.1, "range": "0.12 eV, 65% of their mean size (0.01 eV without RPBE)", "signs": "agree"}, "rates": {"about": "By transition-state theory, at kT/h over the highest in free energy of the top and the two sides, with no tunnelling, diffusion or count of equivalent paths. Where two fragments meet, a constant is per site, and is to be multiplied by both coverages. The adsorbate's atoms vibrate harmonically on a rigid slab, with imaginary modes and those under 50 cm⁻¹ raised to that, which understates the entropy of what is loosely bound.", "°C": [200, 300, 400], "forward": {"rev-vdW-DF2_zero_point_change_to_the_top_eV": 0.0, "rev-vdW-DF2_prefactor_over_the_top_at_300_°C_per_s": "2.5e+12", "log10_rate_constant_per_s": {"rev-vdW-DF2": [10.9, 11.2, 11.3], "r²SCAN+rVV10": [10.6, 11.0, 11.2], "optB88-vdW": [10.8, 11.1, 11.3], "RPBE": [11.3, 11.5, 11.6], "range": [0.7, 0.5, 0.4], "range_without_RPBE": [0.3, 0.2, 0.1]}}, "backward": {"rev-vdW-DF2_zero_point_change_to_the_top_eV": 0.0, "rev-vdW-DF2_prefactor_over_the_top_at_300_°C_per_s": "9.0e+11", "log10_rate_constant_per_s": {"rev-vdW-DF2": [12.6, 12.5, 12.4], "r²SCAN+rVV10": [12.4, 12.3, 12.2], "optB88-vdW": [12.7, 12.6, 12.5], "RPBE": [11.9, 11.9, 11.9], "range": [0.8, 0.7, 0.6], "range_without_RPBE": [0.3, 0.3, 0.3]}}}, "in_rev-vdW-DF2": {"apart": {"Al(C2H5)Br*": "Al to 4 Al and 1 Ti; Br to 1 Al", "Al(C2H5)*": "Al to 4 Al and 1 Ti", "Br*": "Br to 2 Al"}, "along_the_path": {"before": {"eV_against_the_top_on_the_structures_mesh": -0.14, "parting_Al1–Br2_Å": 2.58, "bonded": "Al to 4 Al and 1 Ti; Br to 1 Al"}, "top": {"eV_against_the_top_on_the_structures_mesh": 0.0, "parting_Al1–Br2_Å": 3.25, "bonded": "Al to 4 Al and 1 Ti; Br to 2 Al"}, "after": {"eV_against_the_top_on_the_structures_mesh": -0.02, "parting_Al1–Br2_Å": 3.68, "bonded": "Al to 4 Al and 1 Ti; Br to 2 Al"}}, "at_the_top": {"bonds_to_the_slab_Å": {"Al1–Ti(s)": [2.6], "Al1–Al(s)": [2.87, 2.89, 2.94, 2.96], "Br2–Al(s)": [2.5, 2.95]}, "own_bonds_Å": {"Al1–C3": 1.98, "C3–H4": 1.1, "C3–H5": 1.1, "C3–C6": 1.54, "C6–H7": 1.1, "C6–H8": 1.1, "C6–H9": 1.1}, "bader_charge_e": -0.74, "bader_charges_e": {"Al1": 0.72, "Br2": -0.77, "C3": -0.67, "H4": -0.01, "H5": 0.0, "C6": 0.03, "H7": -0.03, "H8": -0.01, "H9": -0.01}, "work_function_eV": {"clean": 4.3, "with_it": 4.38}, "d_band_centre_of_the_bonded_atoms_when_clean_eV": 1.23, "largest_move_of_a_slab_atom_Å": 0.09, "wavenumbers_cm-1": "37i 29 37 54 83 115 133 143 182 229 274 580 602 899 930 975 1161 1209 1362 1389 1441 1454 2914 2918 2961 2976 2989", "structure_Å": "Al1 0.00 0.00 1.31; Br2 2.44 -1.89 2.35; C3 -0.42 0.26 3.22; H4 -1.50 0.49 3.29; H5 -0.28 -0.70 3.75; C6 0.41 1.37 3.88; H7 0.28 2.34 3.37; H8 1.49 1.13 3.86; H9 0.13 1.52 4.94; Ti(s) 0.13 0.00 -1.28; Al(s) 1.51 2.17 -0.01; Al(s) -1.27 -2.20 -0.02; Al(s) -1.27 2.22 -0.05; Al(s) 1.50 -2.19 0.05; Al(s) 4.23 -2.14 0.01"}}, "notes": ["In rev-vdW-DF2, r²SCAN+rVV10, optB88-vdW the top lies below the reactants or the products, so the barrier is only the rise to the higher of those."], "run_times": ["a search for a fragment's poses with the learned potential PET-MAD (93 atoms): 470 s on 16 vCPUs (AMD EPYC).", "a search for a step's saddles with the learned potential PET-MAD (93 atoms): 513 s on 16 vCPUs (AMD EPYC).", "rev-vdW-DF2 search for a saddle and its ends in our DFT code, with the learned potential PET-MAD choosing the steps, 2 runs (93 atoms): 192 to 314 s each on 16 vCPUs (AMD EPYC).", "rev-vdW-DF2 relaxation of a slab in our DFT code (84 atoms): 22 s on 16 vCPUs (AMD EPYC).", "rev-vdW-DF2 single point on a slab in our DFT code, with a search for lower electronic states, 3 runs (84 to 93 atoms): 16 to 228 s each on 16 vCPUs (AMD EPYC, Intel Xeon).", "r²SCAN+rVV10 single point on a slab in our DFT code, with a search for lower electronic states, 2 runs (84 to 93 atoms): 87 to 218 s each on 16 vCPUs (AMD EPYC).", "optB88-vdW single point on a slab in our DFT code, with a search for lower electronic states, 2 runs (84 to 93 atoms): 23 to 40 s each on 16 vCPUs (AMD EPYC).", "RPBE single point on a slab in our DFT code, with a search for lower electronic states, 2 runs (84 to 93 atoms): 21 to 40 s each on 16 vCPUs (AMD EPYC, Intel Xeon).", "searches for saddles and their ends with a learned potential, and not DFT (93 atoms): 23 s on one shared H100.", "rev-vdW-DF2 force constants of an adsorbate by finite differences in our DFT code, 2 runs (93 atoms): 473 to 1,010 s each on 16 vCPUs (AMD EPYC, Intel Xeon)."]}